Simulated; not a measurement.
{"formula": "Sr3Al2MoO9", "space_group": "P-3m1", "property": "band gap", "method": {"name": "HSE06, without phonons or spin–orbit coupling, but for the values that name the coupling", "program": "dft", "known_error": "In our tests on 25 oxides of early transition metals to which it gave 2 to 4 eV, HSE06 missed the measured gap, mostly an edge of absorption, by 0.4 eV on average, and was usually too wide."}, "values": {"band_gap_eV": 2.64, "gap_type": "indirect", "valence_top_at": "A", "conduction_bottom_at": "Γ", "least_direct_gap_eV": 2.73, "least_direct_gap_at": "Γ", "band_gap_with_spin_orbit_eV": 2.62}, "structure": {"cell": {"a": 5.422, "c": 6.67}, "sites": [["Sr", "1a", 0, 0, 0], ["Sr", "2d", "1/3", "2/3", 0.3167], ["Al", "2d", "1/3", "2/3", 0.8526], ["Mo", "1b", 0, 0, 0.5], ["O", "3e", 0.5, 0, 0], ["O", "6i", 0.167, 0.833, 0.6651]], "relaxed_in": "r²SCAN", "starting_structure": "a calculated one from the Alexandria database"}, "ground_state": {"method": "r²SCAN", "program": "dft", "energy_above_hull_meV_per_atom": 2, "band_gap_eV": 1.68, "magnetic_order": "none"}, "notes_on_the_results": {"notes": ["The gap with spin–orbit coupling is HSE06's, less the 0.02 eV that the coupling takes from the gap in r²SCAN on this structure."]}, "run_times": {"this_property": ["HSE06 single point (15 atoms, 72 k-points): 14 s on 16 vCPUs (AMD EPYC).", "r²SCAN+SOC single point with band energies (15 atoms, 72 k-points, with a search for the band edges over many further k-points): 11 s on 16 vCPUs (AMD EPYC).", "Together these used 6.7 vCPU-minutes.", "Of these, the runs added for a study of the band edges with spin–orbit coupling (methods run: r²SCAN+SOC) used 2.9 vCPU-minutes.", "A calculation may also rest on runs that weren't added for it."]}}